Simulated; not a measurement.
{"formula": "Ba2Zn3Ga5", "space_group": "Ibam", "property": "optical response and colour of a metal", "method": {"name": "r²SCAN", "program": "dft", "known_error": "In our tests on 21 metals, its reflectance near 633 nm missed the measured one by 4 percentage points in the median, but by 19 to 28 in copper, TiN and AuAl₂, and in an earlier test by 38 in VN."}, "notes": ["The spectrum is that of independent particles, without local fields or spin–orbit coupling. The free electrons' damping isn't calculated, but taken as 0.1 eV. The transitions between bands are smeared by 0.1 eV, and their lifetimes, which would smooth peaks and dips, are left out.", "A reflectance is a flat surface's at normal incidence, and the colour is that of its mirror reflection in daylight. They and ε are means over polarisations. The film is free-standing and has that mean ε, and the sunlight is AM1.5G. The sphere is far smaller than the wavelength, and a value for a range is a mean over photon energy. The dip is the lowest clear local minimum from 390 to 750 nm, and its place is only rough.", "The lowest plasmon is taken as the first energy at which ε₁ rises through zero with an ε₂ under 2, or under 5 if that zero is sharp. The strongest peak of energy loss can lie far higher. Over 8 eV ε₁ often grazes zero, so the plasmon can be many eV wide, and another zero could have counted. Its energy hasn't been tested against measurement."], "structure": {"cell": {"a": 10.937, "b": 12.683, "c": 6.34}, "sites": [["Ba", "8j", 0.2506, 0.1255, 0], ["Zn", "4a", 0, 0, 0.25], ["Zn", "8j", 0.1273, 0.3757, 0], ["Ga", "4b", 0.5, 0, 0.25], ["Ga", "8g", 0, 0.2483, 0.25], ["Ga", "8j", 0.1297, 0.8753, 0]], "relaxed_in": "r²SCAN", "starting_structure": "a guess, made by putting other elements into a known structure and scaling its cell"}, "values": {"unscreened_plasma_energy_of_free_electrons_eV": 4.15, "least_unscreened_plasma_energy_over_polarisations_eV": 3.77, "polarisation_of_plasmon_and_onset": "along b", "lowest_plasmon_eV": 11.38, "interband_onset_eV": null, "reflectance_percent": {"450 nm": 55, "550 nm": 55, "633 nm": 55, "650 nm": 55}, "permittivity_at_633_nm": {"ε1": -2.1, "ε2": 20}, "dip_in_reflectance": {"wavelength_nm": 510, "reflectance_percent": 54}, "interband_ε2": {"0.5 eV": 68, "0.75 eV": 32, "1 eV": 22, "1.25 eV": 21, "1.5 eV": 19, "2 eV": 20, "3 eV": 16, "5 eV": 5.5}, "plasmonic_quality_−ε1/ε2_at_633_nm": 0.1, "colour_CIELAB": {"L*": 79, "a*": 1, "b*": 0, "C*": 1}, "sunlight_absorbed_by_an_opaque_piece_percent": 38, "daylight_through_a_10_nm_film_percent": 24, "width_of_hyperbolic_range_eV": 0.0, "absorption_of_a_small_sphere_in_water_um2_per_um3": {"400 to 700 nm": 14, "700 to 1350 nm": 6.5}, "mean_interband_ε2_from_800_to_2500_nm": 28}, "ground_state": {"method": "r²SCAN", "program": "dft", "energy_above_hull_meV_per_atom": 20, "magnetic_order": "none"}, "notes_on_the_results": {"notes": ["The free electrons' plasma energy is 4.15 eV (3.8 along a, 4.4 along b and 4.2 along c). The plasmon is given for light polarised along b, where the crystal conducts best. With the transitions between bands, the lowest plasmon lies at 11.38 eV, where that polarisation's ε₁ rises through zero and ε₂, with the free electrons' part, is 0.53.", "For light polarised along b, the ε₂ of the transitions between bands is already over 1 at 0.3 eV, the lowest energy that is looked at, so no onset is given. A clear window, in which it stays under 1 just above the plasmon, is looked for only where the plasmon lies under 5 eV.", "At 633 nm, by axis, ε is 3.5 + 16i along a, −5.0 + 22i along b and −4.7 + 23i along c. Depending on the polarisation, it reflects 47% along a, 60% along b and 60% along c, a contrast of 13 points.", "The absorption of a small sphere of it in water has no strong, clear peak between 0.5 and 5 eV, but rises to 98 μm² per μm³ by 5 eV. The sphere's plasmon needs ε₁ near −3.5 and a small ε₂.", "From 1.58 eV to 2.89 eV, ε₁ is negative for one polarisation and positive for another. But to count as hyperbolic it has to be larger in size than ε₂ in both, and no such range is 0.05 eV wide. Within that stretch it comes nearest at 1.95 eV, where ε is 3.5 + 16i along a, −4.9 + 22i along b and −4.6 + 23i along c."]}, "run_times": {"this_property": ["r²SCAN single point with independent-particle optics (20 atoms, 144 k-points, 267 bands, k·p interpolation between the k-points): 1.7 min on 16 vCPUs (Intel Xeon)."]}}